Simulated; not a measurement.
{"material": "amorphous SiO₂/largely crystalline HfO₂ with an oxide layer of 50% Dy and 50% Pa", "family": "dipole layers between amorphous silica and largely crystalline hafnia", "design": {"dopant": "Dy", "codopant": "Pa", "share": 50}, "added_cations_1e14_per_cm2": {"Dy": 3.63, "Pa": 3.63}, "method": "Learned potentials made this structure. NEP89 quenched the two films, and PET-MAD relaxed them, and then, with every mass set to 25 u, melted the middle of the stack at 5000 K, held it at 3200 K for 4.5 ps, cooled it to 1400 K in 9 ps and then to 100 K, and relaxed it. r²SCAN in our DFT code at 500 eV (PAW, Γ point, dipole correction) then relaxed it for up to 12 steps, towards 0.12 eV/Å. Atoms tagged 0 stayed where the potentials put them, and those tagged 2 moved as one body. The undoped stacks' and crystalline oxides' values were calculated beforehand in our DFT code, with the same PAW files. A threshold shift is the vacuum step of a blank, which is the same stack with a layer of HfO₂, less this stack's. The learned potential is poor for open 4f shells, so it melted Y in place of Dy, and only the DFT relaxation tells the two apart. There Dy is trivalent, with its 4f electrons held in the core, so their levels are left out of the gap.", "check_against_measurements": "This method missed its check: for six elements, differences between mean shifts were 0.32 V off, where 0.25 was allowed and predicting no change gives 0.44. That supports a large change's direction, and not its size. The other quantities are unchecked. Measured with Dy alone, in other stacks: about −0.25 V from a 1 nm cap, of which an unknown share reached the interface (Van Elshocht et al., Journal of Vacuum Science and Technology B 27, 209, 2009). No measured shift was compared for Pa.", "limits": "There is no silicon channel, gate metal or fixed charge, and the layer was put at the interface by hand. The potentials have no explicit long-range electrostatics. PET-MAD's energies favour large dipoles more than r²SCAN's do, so it probably exaggerates differences between layers. The slab's free faces can set its gap. The melt's height is fixed by an assumed volume for each oxide, which the added thickness mostly repeats.", "note": "This is one small glass. Its step scatters from glass to glass by 0.6 to 1.2 V, depending on the layer, so only the mean of many is a prediction. A state's shares are as our DFT code divides it among the atoms, and another division would give other shares.", "caution": "Some of these results are doubtful; see the notes after them.", "zero_of_the_shifts": "The blank only adds HfO₂ to HfO₂, which should shift nothing, yet its vacuum step lies 0.26 ± 0.05 V from that of the stack with no layer, for an unknown cause. So the zero of these shifts is unsure by about that much, and those from the blank were mostly more negative than the measured ones. This layer's mean shift is negative from the blank and positive from the stack with no layer, so the calculation doesn't show which way it moves a threshold.", "threshold_shift_of_all_cells_V": {"mean": -0.192, "standard_error": 0.068, "cells": 128, "mean_from_the_stack_with_no_layer": 0.073}, "r2SCAN": {"vacuum_step_hafnia_less_silica_eV": -0.91, "slab_gap_eV": 3.082, "highest_filled_state_shares": {"Si": 0.01, "O": 0.93, "Hf": 0.02, "Pa": 0.04, "Dy": 0.01}, "lowest_empty_state_shares": {"Si": 0.0, "O": 0.1, "Hf": 0.01, "Pa": 0.89, "Dy": 0.0}, "threshold_shift_V": -0.942, "largest_force_left_eV_per_angstrom": 0.113, "dopants": {"Dy": {"effective_coordination_number": 5.43, "oxygen_bond_angstrom": 2.265, "share_of_its_oxygens_on_Si": 0.47, "share_of_its_oxygens_on_Hf": 0.42}, "Pa": {"effective_coordination_number": 5.22, "oxygen_bond_angstrom": 2.16, "share_of_its_oxygens_on_Si": 0.29, "share_of_its_oxygens_on_Hf": 0.52}}, "Si_O_Si_bridges": 41, "oxygens_on_one_Si": 14, "O_O_bonds": 0}, "structure_from_the_learned_potentials": {"cell_angstrom": [10.5, 10.5, 29.0], "elements": "Si Si Si O O O O O Si O O O O O O O O O Si O Si O O O Si O O O O O Si O Si O O Si Si O Si Si Si O O O Si O O O Si O O Si O Si Si O O O O O O O O Si O O O Si Si O Si Si Hf O O Hf Hf O Hf O O O O O O Hf O Hf O Hf Hf O O Hf Hf O O O O Hf O O Hf O O O O Hf Hf Hf O Hf O O O O O Hf O O O O O Hf O Hf Hf O Hf O O O Hf O Hf O O O O O Hf O O O O O Pa O O O O O Pa O O O O O Pa Pa Dy O O Dy O Dy O Dy", "tags": "101000110010010110110100101010110101100011110110011011010001100101011000122122212221121222221212122211121121112211112121112121221111222221211121111111111111111111111111", "positions_angstrom": [[5.098, 9.47, 10.381], [5.356, 6.507, 5.647], [5.488, 1.657, 8.997], [4.18, 5.397, 5.486], [1.628, 4.806, 5.414], [1.114, 8.47, 7.581], [4.766, 2.582, 10.114], [5.021, 4.208, 12.253], [8.049, 5.33, 5.859], [6.78, 2.412, 8.312], [10.344, 2.369, 12.939], [6.089, 2.103, 5.795], [2.906, 4.525, 7.71], [8.882, 4.372, 14.385], [0.042, 10.028, 5.782], [6.857, 2.221, 14.249], [6.458, 5.242, 14.278], [6.75, 5.894, 5.054], [3.068, 5.584, 8.91], [5.459, 9.199, 11.906], [1.043, 8.726, 5.989], [5.519, 8.087, 9.555], [2.514, 9.02, 5.43], [9.442, 9.755, 8.115], [0.557, 1.715, 9.315], [4.476, 9.098, 7.333], [3.493, 9.536, 10.173], [7.927, 3.803, 6.367], [2.608, 9.062, 14.444], [8.487, 1.21, 6.564], [8.937, 4.711, 10.968], [0.769, 3.306, 9.464], [0.017, 8.71, 8.739], [8.232, 5.881, 11.823], [3.513, 2.834, 5.773], [1.299, 4.314, 10.598], [9.293, 1.926, 11.797], [0.571, 7.324, 5.328], [4.574, 1.642, 6.146], [4.758, 7.742, 8.167], [4.182, 3.829, 10.943], [9.869, 1.33, 10.367], [5.84, 0.255, 9.73], [7.112, 10.011, 14.348], [0.358, 5.767, 5.768], [0.026, 4.795, 11.498], [1.884, 0.987, 9.893], [5.62, 6.753, 7.23], [9.351, 6.058, 8.293], [1.751, 5.655, 9.827], [8.882, 4.957, 9.374], [4.083, 9.208, 5.752], [4.293, 5.15, 9.933], [1.401, 8.866, 13.343], [9.804, 0.37, 6.986], [9.67, 7.394, 9.118], [4.896, 7.964, 5.028], [0.142, 5.61, 7.388], [4.504, 1.344, 7.751], [8.281, 0.851, 12.454], [2.596, 3.683, 11.337], [0.369, 1.413, 7.691], [4.37, 0.25, 5.329], [5.383, 6.287, 15.018], [9.456, 5.36, 5.032], [0.804, 9.137, 10.053], [3.315, 7.041, 8.334], [2.025, 10.036, 10.606], [7.803, 0.995, 14.016], [8.207, 6.273, 7.179], [3.06, 4.377, 6.087], [7.349, 2.369, 6.776], [10.189, 2.999, 14.934], [9.863, 5.161, 23.916], [6.366, 7.968, 23.971], [7.964, 5.243, 19.795], [1.116, 9.119, 23.54], [9.865, 10.411, 23.917], [8.114, 3.868, 23.545], [8.136, 1.083, 18.138], [1.115, 7.649, 22.15], [1.113, 5.125, 21.958], [2.864, 5.161, 23.912], [1.406, 8.446, 18.967], [4.092, 5.369, 15.152], [2.865, 1.286, 22.442], [8.865, 6.935, 15.083], [8.117, 9.118, 23.545], [6.362, 2.718, 23.972], [6.364, 1.282, 22.447], [1.114, 3.869, 23.54], [8.112, 2.398, 22.158], [6.471, 1.188, 20.334], [2.866, 6.535, 22.442], [6.683, 2.621, 18.284], [4.623, 10.374, 21.959], [0.806, 3.177, 19.387], [2.866, 7.971, 23.967], [4.62, 5.126, 21.96], [4.615, 3.869, 23.542], [2.837, 6.255, 20.403], [3.106, 4.237, 18.801], [0.873, 10.136, 19.864], [8.115, 7.648, 22.156], [8.428, 6.084, 17.982], [4.879, 9.057, 16.07], [8.114, 5.122, 21.962], [1.314, 5.04, 19.78], [10.104, 7.41, 18.412], [7.906, 5.108, 16.015], [4.617, 7.65, 22.154], [9.862, 1.283, 22.444], [2.794, 0.77, 20.149], [9.798, 1.009, 20.315], [4.785, 6.666, 18.262], [6.41, 6.417, 20.379], [8.114, 10.373, 21.962], [5.8, 8.233, 17.694], [6.364, 5.159, 23.919], [2.827, 0.47, 16.542], [3.54, 3.092, 16.274], [8.462, 3.396, 19.258], [1.113, 10.374, 21.958], [8.067, 10.37, 19.777], [9.868, 7.971, 23.968], [4.765, 0.076, 19.8], [4.618, 9.119, 23.542], [1.112, 2.398, 22.15], [9.913, 2.325, 18.235], [7.803, 8.837, 17.187], [6.39, 9.252, 19.446], [4.394, 1.092, 13.936], [6.366, 6.533, 22.446], [4.615, 2.4, 22.152], [9.864, 6.534, 22.443], [6.365, 10.409, 23.92], [2.866, 10.412, 23.91], [6.094, 4.083, 19.48], [2.863, 2.721, 23.966], [0.817, 5.82, 18.026], [4.609, 5.463, 19.723], [4.895, 1.555, 18.36], [9.865, 2.721, 23.969], [9.894, 6.132, 20.242], [6.328, 6.728, 16.242], [0.758, 0.658, 18.183], [2.482, 9.0, 16.85], [1.886, 9.968, 12.208], [0.938, 2.772, 16.703], [9.089, 3.494, 16.716], [10.455, 9.267, 14.015], [1.237, 7.36, 12.862], [8.947, 9.093, 15.508], [2.587, 7.134, 16.504], [9.531, 8.968, 19.654], [0.952, 4.611, 14.666], [5.222, 7.398, 13.818], [9.088, 1.031, 15.072], [2.718, 2.129, 17.875], [4.784, 9.692, 14.003], [6.131, 6.094, 12.255], [8.407, 3.242, 11.31], [0.073, 8.484, 16.754], [5.088, 3.263, 14.643], [4.077, 9.274, 18.477], [2.268, 5.002, 16.327], [6.44, 3.739, 16.642], [10.196, 6.02, 13.546]]}, "structure_after_r2SCAN": {"cell_angstrom": [10.5, 10.5, 29.0], "elements": "Si Si Si O O O O O Si O O O O O O O O O Si O Si O O O Si O O O O O Si O Si O O Si Si O Si Si Si O O O Si O O O Si O O Si O Si Si O O O O O O O O Si O O O Si Si O Si Si Hf O O Hf Hf O Hf O O O O O O Hf O Hf O Hf Hf O O Hf Hf O O O O Hf O O Hf O O O O Hf Hf Hf O Hf O O O O O Hf O O O O O Hf O Hf Hf O Hf O O O Hf O Hf O O O O O Hf O O O O O Pa O O O O O Pa O O O O O Pa Pa Dy O O Dy O Dy O Dy", "tags": "101000110010010110110100101010110101100011110110011011010001100101011000122122212221121222221212122211121121112211112121112121221111222221211121111111111111111111111111", "positions_angstrom": [[5.105, 9.477, 10.366], [5.356, 6.507, 5.647], [5.492, 1.653, 8.993], [4.18, 5.397, 5.486], [1.628, 4.806, 5.414], [1.114, 8.47, 7.581], [4.736, 2.558, 10.101], [5.034, 4.164, 12.226], [8.049, 5.33, 5.859], [6.78, 2.412, 8.312], [10.396, 2.328, 12.785], [6.089, 2.103, 5.795], [2.906, 4.525, 7.71], [9.067, 4.488, 14.161], [0.042, 10.028, 5.782], [7.116, 2.256, 14.279], [6.543, 5.238, 14.125], [6.75, 5.894, 5.054], [3.064, 5.583, 8.914], [5.449, 9.218, 11.895], [1.043, 8.726, 5.989], [5.517, 8.082, 9.558], [2.514, 9.02, 5.43], [9.442, 9.755, 8.115], [0.549, 1.734, 9.298], [4.476, 9.098, 7.333], [3.506, 9.564, 10.127], [7.927, 3.803, 6.367], [2.681, 9.157, 14.348], [8.487, 1.21, 6.564], [8.922, 4.743, 10.974], [0.734, 3.32, 9.49], [0.017, 8.71, 8.739], [8.133, 5.924, 11.71], [3.513, 2.834, 5.773], [1.274, 4.337, 10.61], [9.28, 1.913, 11.699], [0.571, 7.324, 5.328], [4.574, 1.642, 6.146], [4.758, 7.742, 8.167], [4.162, 3.809, 10.934], [9.824, 1.301, 10.273], [5.867, 0.249, 9.708], [7.155, 10.005, 14.317], [0.358, 5.767, 5.768], [0.013, 4.865, 11.516], [1.879, 1.012, 9.874], [5.62, 6.753, 7.23], [9.351, 6.058, 8.293], [1.741, 5.657, 9.814], [8.912, 4.944, 9.364], [4.083, 9.208, 5.752], [4.292, 5.142, 9.936], [1.572, 8.754, 13.207], [9.804, 0.37, 6.986], [9.668, 7.396, 9.115], [4.896, 7.964, 5.028], [0.142, 5.61, 7.388], [4.504, 1.344, 7.751], [8.288, 0.823, 12.365], [2.577, 3.692, 11.33], [0.369, 1.413, 7.691], [4.37, 0.25, 5.329], [5.477, 6.256, 14.91], [9.456, 5.36, 5.032], [0.817, 9.143, 10.038], [3.315, 7.041, 8.334], [2.037, 10.058, 10.563], [7.914, 0.952, 13.958], [8.207, 6.273, 7.179], [3.06, 4.377, 6.087], [7.349, 2.369, 6.776], [10.323, 3.076, 14.716], [9.81, 5.147, 23.674], [6.314, 7.954, 23.73], [7.892, 5.152, 19.587], [1.064, 9.105, 23.299], [9.812, 10.397, 23.675], [8.061, 3.854, 23.303], [8.097, 1.026, 17.887], [1.062, 7.635, 21.908], [1.061, 5.111, 21.716], [2.811, 5.147, 23.67], [1.387, 8.441, 18.76], [4.22, 5.312, 15.088], [2.812, 1.272, 22.2], [8.974, 6.893, 15.102], [8.064, 9.104, 23.303], [6.309, 2.704, 23.73], [6.311, 1.268, 22.205], [1.062, 3.855, 23.298], [8.06, 2.384, 21.917], [6.453, 1.15, 20.094], [2.813, 6.521, 22.2], [6.623, 2.539, 18.126], [4.571, 10.36, 21.717], [0.711, 3.218, 19.136], [2.813, 7.957, 23.725], [4.568, 5.112, 21.718], [4.563, 3.855, 23.3], [2.79, 6.235, 20.159], [3.023, 4.223, 18.531], [0.848, 10.122, 19.658], [8.063, 7.634, 21.914], [8.399, 5.948, 17.798], [4.988, 8.918, 16.006], [8.061, 5.108, 21.72], [1.219, 5.075, 19.523], [9.912, 7.442, 18.191], [7.988, 5.046, 15.822], [4.565, 7.636, 21.912], [9.81, 1.269, 22.203], [2.772, 0.721, 19.906], [9.761, 1.006, 20.062], [4.617, 6.543, 17.933], [6.335, 6.415, 20.063], [8.062, 10.359, 21.72], [5.851, 8.05, 17.637], [6.312, 5.145, 23.677], [2.935, 0.327, 16.448], [3.599, 2.997, 16.093], [8.394, 3.326, 19.002], [1.061, 10.36, 21.716], [8.058, 10.328, 19.543], [9.815, 7.957, 23.726], [4.741, 0.0, 19.585], [4.566, 9.105, 23.301], [1.06, 2.384, 21.909], [9.89, 2.28, 17.997], [8.066, 8.587, 17.255], [6.395, 9.204, 19.286], [4.6, 1.105, 13.856], [6.314, 6.519, 22.204], [4.563, 2.386, 21.911], [9.812, 6.52, 22.202], [6.313, 10.395, 23.679], [2.814, 10.398, 23.669], [6.018, 4.008, 19.328], [2.81, 2.707, 23.724], [0.759, 5.904, 17.789], [4.525, 5.399, 19.479], [4.855, 1.455, 18.15], [9.813, 2.707, 23.728], [9.818, 6.134, 20.004], [6.442, 6.68, 16.124], [0.773, 0.653, 17.973], [2.486, 8.857, 16.765], [1.883, 9.993, 12.159], [0.989, 2.722, 16.478], [9.151, 3.444, 16.445], [10.524, 8.765, 13.801], [1.697, 7.266, 12.654], [8.997, 9.009, 15.373], [2.402, 7.111, 15.978], [9.552, 8.945, 19.556], [1.106, 4.628, 14.527], [5.286, 7.392, 13.746], [9.269, 0.801, 14.908], [2.701, 2.046, 17.643], [4.856, 9.688, 14.007], [6.053, 6.114, 12.101], [8.415, 3.252, 11.276], [0.115, 8.607, 16.595], [5.214, 3.233, 14.535], [4.094, 9.089, 18.375], [2.39, 4.995, 16.26], [6.477, 3.706, 16.508], [10.449, 6.197, 13.525]]}, "notes_on_the_results": {"known_limit": "Where our DFT code holds a lanthanide's 4f shell in the core, it uses pslibrary's PAW files with an added f projector. That projector was set by agreement with VASP, so a repeat in VASP isn't wholly independent. "}, "run_times": ["melt and quench of 2 cells with the learned potential PET-MAD, 64 runs (168 atoms): 2,068 to 5,717 s each on 4 vCPUs (AMD EPYC, Intel Xeon).", "r²SCAN relaxation in our DFT code, 128 runs (168 atoms): 324 to 1,745 s each on 16 vCPUs (AMD EPYC, Intel Xeon).", "HSE06 single point in our DFT code, 4 runs (168 atoms): 558 to 1,203 s each on 16 vCPUs (AMD EPYC, Intel Xeon)."]}